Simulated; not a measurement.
{"formula": "SrY2Zn6", "space_group": "P6/mmm", "property": "plasma frequency and Fermi velocity", "method": {"name": "r²SCAN", "program": "The DFT code and BoltzTraP2 26.3.1", "known_error": "In our tests on 28 metals, its plasma frequencies missed the measured ones by 13% in the median and were mostly too high, most of all in the magnets Fe and FeSn, at 1.7 and 2.6 times the measured."}, "notes": ["BoltzTraP2 interpolated the bands from 3888 irreducible k-points. The sums over the Fermi surface are at 300 K, without spin–orbit coupling. The plasma frequency is Drude's, unscreened. All electrons are taken to have one mean free path λ, which isn't calculated. Correlations that make electrons heavier are left out."], "values": {"plasma_frequency_eV": 4.48, "rms_fermi_velocity_1e5_m_per_s": 4.51, "resistivity_times_mean_free_path_1e-16_ohm_m2": 12.3, "lowest_plasma_frequency_eV": 3.86, "highest_plasma_frequency_eV": 5.52, "resistivity_times_mean_free_path_along_best_axis_1e-16_ohm_m2": 8.44, "resistivity_times_mean_free_path_along_worst_axis_1e-16_ohm_m2": 15.9}, "structure": {"cell": {"a": 7.748, "c": 3.674}, "sites": [["Sr", "1a", 0, 0, 0], ["Y", "2c", "1/3", "2/3", 0], ["Zn", "6k", 0.339, 0, 0.5]], "relaxed_in": "r²SCAN", "starting_structure": "a calculated one from the Alexandria database"}, "ground_state": {"method": "r²SCAN", "program": "dft", "energy_above_hull_meV_per_atom": 65, "magnetic_order": "none"}, "notes_on_the_results": {"notes": ["The plasma frequency is 3.86 eV in the ab plane and 5.52 along c, with a root mean square of 4.48. On their own k-mesh, these sums have 0.80 states per eV and atom at the Fermi level.", "The resistivity times λ is 15.9 × 10⁻¹⁶ Ω m² in the ab plane and 8.44 along c, with a harmonic mean of 12.3."]}, "run_times": {"this_property": ["r²SCAN single point with band energies (9 atoms, 275 k-points, bands at 49 k-points): 13 s on 4 vCPUs (AMD EPYC).", "r²SCAN single point with band energies, 11 runs (9 atoms, 275 k-points): from 7 s (bands at 120 k-points) to 44 s (bands at 1,944 k-points) on 16 vCPUs (AMD EPYC), summing to 3.2 min.", "BoltzTraP2, band interpolation and Boltzmann transport, 5 runs (9 atoms, 8 bands): from 9 s (49 irreducible k-points) to 33 s (1,525 irreducible k-points) on 4 vCPUs (AMD EPYC), summing to 77 s.", "BoltzTraP2, band interpolation and Boltzmann transport (9 atoms, 8 bands, 3,888 irreducible k-points): 2.9 min on 32 vCPUs (AMD EPYC).", "Together these used 2.5 vCPU-hours."]}}